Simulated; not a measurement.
{"series": "the passivants of one As vacancy (at As95, a vacancy of As) in a stack of Al₂O₃ on Ga-terminated GaAs(001), by the passivant", "what_changes": "the passivant", "about": "These values are gathered from the members' own records, and the series may have further members that aren't given here. A pair of members is compared in the methods that have both. The methods disagree on it if two put it in opposite orders, each by more than any stated margin, and it's otherwise too close to tell if one is within that margin. Signs are counted likewise. A percentage is null where the mean size is within the margin. Agreement between methods doesn't show that they're right.", "quantities": [{"quantity": "the binding energy against the free atoms or radicals, in eV, with the Fermi level at mid-gap in GaAs", "methods_and_checks": ["Plane-wave PAW DFT, with waves that fade out about a cutoff of 510 eV and end at 561, the one k-point (¼, ¼, ¼) and 0.01 eV of Gaussian smearing. The meta-GGA r²SCAN and the screened hybrid HSE06 each relaxed all the atoms, at a fixed lattice. The learned potential PET-MAD proposed the forms. Each defect is in its lowest held charge, and a group such as OH is whole unless a note says otherwise. A layer's band edges are calculated apart, in the same functional on a k-mesh, and lined up by the potential at its inner atoms. They are the bulk material's, and lack a thin layer's confinement, though a monolayer's are those of the lone sheet. A crystal's have r²SCAN's shift from spin–orbit coupling, which nothing else has, and a glass's lie in the tails of its bands. Against 10 measured activation energies of H₂'s reaction with dangling bonds and of the H's loss, with zero-point terms, HSE06 was 0.35 eV off on average (16% of their size). That missed our marks, but beat predicting no change between like cases. The others' mean misses were: HISS 0.36 eV (17%), r²SCAN 0.39 eV (18%). At the Si and Ge of a channel, its barriers counted from H₂ in the gas were on average 0.33 eV too low (21%), and its energies to free an H atom 0.48 eV too high (18%). Some of the measured barriers count from H₂ dissolved in the oxide, which could move that first error by 0.1 eV (6%) either way. Those are all in Si, SiGe, SiC or SiO₂, and no other material's, passivant's or step's energy was checked. r²SCAN's anharmonic X–H stretches were on average 2.6% from 12 measured ones, some of them on free surfaces. That failed our check, as it did no better between like cases than predicting no change. Against 10 measured levels of dangling bonds at Si and SiC under SiO₂, HSE06 was 0.58 eV off on average (28% of the gap). That failed our check, as it did no better between like cases than predicting no change. On Si its +1/0 levels were on average 0.31 eV too low (28%), and its 0/−1 levels 0.13 eV too high (12%). On SiC those of a C adatom over a second-layer C, which may not be the measured centre, were 2.01 eV too high (62%). Against 46 measured levels of main-group defects in bulk crystals, placed in the middle of such stacks' channels, HSE06 gave a value for 43, and was 0.13 eV off on average (7% of the gap). That missed our marks, but beat predicting no change between like cases. Against 24 measured levels of transition metals placed likewise, HSE06 was 0.18 eV off on average (13% of the gap). That passed our check. Against 9 measured levels in insulators, which are less surely assigned, HSE06 gave a value for 7, and was 0.54 eV off on average (8% of the insulator's calculated gap), mostly too low. That missed our marks, but beat predicting no change between like cases. Against 36 measured valence offsets at insulators, HSE06 was 0.73 eV off on average (36% of their size), mostly too low. That missed our marks, but beat predicting no change between like cases. HSE06's isotropic hyperfine couplings were a median of 22% from 9 measured ones. That missed our marks, but beat predicting no change between like cases. For Al₂O₃ on Ga-terminated GaAs(001), the HSE06 barrier for holes from GaAs into amorphous Al₂O₃, as a mean over its interfaces, is 0.04 eV (1%) under the median of 3 laboratories' measurements, which span 0.7 eV. For Al₂O₃ on Ga-terminated GaAs(001), the HSE06 barrier for electrons from the valence edge of GaAs into amorphous Al₂O₃, as a mean over its interfaces, is 0.83 eV (24%) under the median of 2 laboratories' measurements. "], "members": [{"member": "2 F", "note": "At mid-gap HSE06 has the charge +1 when bare, and +1 with the passivant. Bare: In HSE06's charge +3, +2, +1, 0, −2 and −3 a neighbouring Ga has moved into the vacant site and left its own, which makes another defect. So a level between such a charge and another joins two different defects. Bare: In HSE06 these atoms have left their sites in the clean stack, by up to 2.7 Å: in charge +3, +2, +1 and 0, As92 and Ga103; in charge −1, Ga104. The energies and levels of such a charge include that rearrangement. Bare: In charge +3 the atoms ended in different forms in HSE06 and r²SCAN, so part of their difference is one of structure. Bare: In HSE06's charge 0 one of the stack's own H atoms has left its bond (Ga103–H115), which makes another defect. Its energy and levels include that reaction.", "HSE06": 9.6, "HISS": 10.02, "r²SCAN": 10.06}, {"member": "2 H", "note": "At mid-gap HSE06 has the charge +1 when bare, and −1 with the passivant. In HSE06's charge +3 the passivant has left the vacancy's neighbours, and bonds only to O106 and O113. The stack's own Ga87 lies within 1.2 Å of the vacant site, so that charge's energies and levels aren't those of an open vacancy. In HSE06's charge +2 the passivant has left the vacancy's neighbours, and bonds only to O106 and O113. The stack's own Ga87 lies within 1.2 Å of the vacant site, so that charge's energies and levels aren't those of an open vacancy. Bare: In HSE06's charge +3, +2, +1, 0, −2 and −3 a neighbouring Ga has moved into the vacant site and left its own, which makes another defect. So a level between such a charge and another joins two different defects. Bare: In HSE06 these atoms have left their sites in the clean stack, by up to 2.7 Å: in charge +3, +2, +1 and 0, As92 and Ga103; in charge −1, Ga104. The energies and levels of such a charge include that rearrangement. Bare: In charge +3 the atoms ended in different forms in HSE06 and r²SCAN, so part of their difference is one of structure. Bare: In HSE06's charge 0 one of the stack's own H atoms has left its bond (Ga103–H115), which makes another defect. Its energy and levels include that reaction. With the passivant: In HSE06's charge +3 and +2 a neighbouring Ga has moved into the vacant site and left its own, which makes another defect. So a level between such a charge and another joins two different defects. With the passivant: In HSE06 these atoms have left their sites in the clean stack, by up to 2.8 Å: in charge +3 and +2, As92 and Ga103; in charge +1, 0 and −1, Ga104. The energies and levels of such a charge include that rearrangement. With the passivant: In charge +2 the atoms ended in different forms in HSE06 and r²SCAN, so part of their difference is one of structure."}, {"member": "F", "note": "At mid-gap HSE06 has the charge +1 when bare, and 0 with the passivant. Bare: In HSE06's charge +3, +2, +1, 0, −2 and −3 a neighbouring Ga has moved into the vacant site and left its own, which makes another defect. So a level between such a charge and another joins two different defects. Bare: In HSE06 these atoms have left their sites in the clean stack, by up to 2.7 Å: in charge +3, +2, +1 and 0, As92 and Ga103; in charge −1, Ga104. The energies and levels of such a charge include that rearrangement. Bare: In charge +3 the atoms ended in different forms in HSE06 and r²SCAN, so part of their difference is one of structure. Bare: In HSE06's charge 0 one of the stack's own H atoms has left its bond (Ga103–H115), which makes another defect. Its energy and levels include that reaction. With the passivant: In HSE06 these atoms have left their sites in the clean stack, by up to 2.1 Å: in charge 0, F258 and Ga101; in charge −1 and −2, F258. The energies and levels of such a charge include that rearrangement."}, {"member": "H", "note": "At mid-gap HSE06 has the charge +1 when bare, and 0 with the passivant. In HSE06's charge +4 the passivant has left the vacancy's neighbours, and bonds only to O106. That charge's energies and levels are those of the open vacancy with the passivant beside it. In HSE06's charge +3 the passivant has left the vacancy's neighbours, and bonds only to O106. That charge's energies and levels are those of the open vacancy with the passivant beside it. In HSE06's charge +2 the passivant has left the vacancy's neighbours, and bonds only to O113. That charge's energies and levels are those of the open vacancy with the passivant beside it. In HSE06's charge +1 the passivant has left the vacancy's neighbours, and bonds only to O105. That charge's energies and levels are those of the open vacancy with the passivant beside it. In HSE06's charge 0 the passivant has left the vacancy's neighbours, and bonds only to O105. That charge's energies and levels are those of the open vacancy with the passivant beside it. This site's other passivants may count from the higher form, so their energies needn't compare with these. Bare: In HSE06's charge −2 and −3 a neighbouring Ga has moved into the vacant site and left its own, which makes another defect. So a level between such a charge and another joins two different defects. Bare: In HSE06 these atoms have left their sites in the clean stack, by up to 1.7 Å: in charge +3, +2, +1, 0 and −1, Ga104 and Al175. The energies and levels of such a charge include that rearrangement. Bare: In charge +2 the atoms ended in different forms in HSE06 and r²SCAN, so part of their difference is one of structure. Bare: In HSE06's charge +3, +2, +1, 0 and −1 the stack has rebonded well beyond the defect, and an atom over 5 Å away has moved by over 1 Å. Its energy and levels include that rearrangement. With the passivant: In HSE06 these atoms have left their sites in the clean stack, by up to 2.6 Å: in charge +4, +3 and +2, Ga104, O113 and Al175; in charge +1 and 0, Ga101, Ga104, O113 and Al175; in charge −2, H258 and Ga86. The energies and levels of such a charge include that rearrangement. With the passivant: In HSE06's charge +4, +3, +1 and 0 the stack has rebonded well beyond the defect, and an atom over 5 Å away has moved by over 1 Å. Its energy and levels include that rearrangement."}, {"member": "N", "note": "At mid-gap HSE06 has the charge +1 when bare, and 0 with the passivant. Bare: In HSE06's charge +3, +2, +1, 0, −2 and −3 a neighbouring Ga has moved into the vacant site and left its own, which makes another defect. So a level between such a charge and another joins two different defects. Bare: In HSE06 these atoms have left their sites in the clean stack, by up to 2.7 Å: in charge +3, +2, +1 and 0, As92 and Ga103; in charge −1, Ga104. The energies and levels of such a charge include that rearrangement. Bare: In charge +3 the atoms ended in different forms in HSE06 and r²SCAN, so part of their difference is one of structure. Bare: In HSE06's charge 0 one of the stack's own H atoms has left its bond (Ga103–H115), which makes another defect. Its energy and levels include that reaction."}, {"member": "O", "note": "At mid-gap HSE06 has the charge +1 when bare, and +1 with the passivant. Bare: In HSE06's charge +3, +2, +1, 0, −2 and −3 a neighbouring Ga has moved into the vacant site and left its own, which makes another defect. So a level between such a charge and another joins two different defects. Bare: In HSE06 these atoms have left their sites in the clean stack, by up to 2.7 Å: in charge +3, +2, +1 and 0, As92 and Ga103; in charge −1, Ga104. The energies and levels of such a charge include that rearrangement. Bare: In charge +3 the atoms ended in different forms in HSE06 and r²SCAN, so part of their difference is one of structure. Bare: In HSE06's charge 0 one of the stack's own H atoms has left its bond (Ga103–H115), which makes another defect. Its energy and levels include that reaction."}]}, {"quantity": "the energy that passivation takes up, in eV, with atoms exchanged with their elements and the Fermi level at mid-gap in GaAs", "methods_and_checks": ["Plane-wave PAW DFT, with waves that fade out about a cutoff of 510 eV and end at 561, the one k-point (¼, ¼, ¼) and 0.01 eV of Gaussian smearing. The meta-GGA r²SCAN and the screened hybrid HSE06 each relaxed all the atoms, at a fixed lattice. The learned potential PET-MAD proposed the forms. Each defect is in its lowest held charge, and a group such as OH is whole unless a note says otherwise. A layer's band edges are calculated apart, in the same functional on a k-mesh, and lined up by the potential at its inner atoms. They are the bulk material's, and lack a thin layer's confinement, though a monolayer's are those of the lone sheet. A crystal's have r²SCAN's shift from spin–orbit coupling, which nothing else has, and a glass's lie in the tails of its bands. Against 10 measured activation energies of H₂'s reaction with dangling bonds and of the H's loss, with zero-point terms, HSE06 was 0.35 eV off on average (16% of their size). That missed our marks, but beat predicting no change between like cases. The others' mean misses were: HISS 0.36 eV (17%), r²SCAN 0.39 eV (18%). At the Si and Ge of a channel, its barriers counted from H₂ in the gas were on average 0.33 eV too low (21%), and its energies to free an H atom 0.48 eV too high (18%). Some of the measured barriers count from H₂ dissolved in the oxide, which could move that first error by 0.1 eV (6%) either way. Those are all in Si, SiGe, SiC or SiO₂, and no other material's, passivant's or step's energy was checked. r²SCAN's anharmonic X–H stretches were on average 2.6% from 12 measured ones, some of them on free surfaces. That failed our check, as it did no better between like cases than predicting no change. Against 10 measured levels of dangling bonds at Si and SiC under SiO₂, HSE06 was 0.58 eV off on average (28% of the gap). That failed our check, as it did no better between like cases than predicting no change. On Si its +1/0 levels were on average 0.31 eV too low (28%), and its 0/−1 levels 0.13 eV too high (12%). On SiC those of a C adatom over a second-layer C, which may not be the measured centre, were 2.01 eV too high (62%). Against 46 measured levels of main-group defects in bulk crystals, placed in the middle of such stacks' channels, HSE06 gave a value for 43, and was 0.13 eV off on average (7% of the gap). That missed our marks, but beat predicting no change between like cases. Against 24 measured levels of transition metals placed likewise, HSE06 was 0.18 eV off on average (13% of the gap). That passed our check. Against 9 measured levels in insulators, which are less surely assigned, HSE06 gave a value for 7, and was 0.54 eV off on average (8% of the insulator's calculated gap), mostly too low. That missed our marks, but beat predicting no change between like cases. Against 36 measured valence offsets at insulators, HSE06 was 0.73 eV off on average (36% of their size), mostly too low. That missed our marks, but beat predicting no change between like cases. HSE06's isotropic hyperfine couplings were a median of 22% from 9 measured ones. That missed our marks, but beat predicting no change between like cases. For Al₂O₃ on Ga-terminated GaAs(001), the HSE06 barrier for holes from GaAs into amorphous Al₂O₃, as a mean over its interfaces, is 0.04 eV (1%) under the median of 3 laboratories' measurements, which span 0.7 eV. For Al₂O₃ on Ga-terminated GaAs(001), the HSE06 barrier for electrons from the valence edge of GaAs into amorphous Al₂O₃, as a mean over its interfaces, is 0.83 eV (24%) under the median of 2 laboratories' measurements. "], "members": [{"member": "2 F", "note": "At mid-gap HSE06 has the charge +1 when bare, and +1 with the passivant. Bare: In HSE06's charge +3, +2, +1, 0, −2 and −3 a neighbouring Ga has moved into the vacant site and left its own, which makes another defect. So a level between such a charge and another joins two different defects. Bare: In HSE06 these atoms have left their sites in the clean stack, by up to 2.7 Å: in charge +3, +2, +1 and 0, As92 and Ga103; in charge −1, Ga104. The energies and levels of such a charge include that rearrangement. Bare: In charge +3 the atoms ended in different forms in HSE06 and r²SCAN, so part of their difference is one of structure. Bare: In HSE06's charge 0 one of the stack's own H atoms has left its bond (Ga103–H115), which makes another defect. Its energy and levels include that reaction.", "HSE06": -8.05, "r²SCAN": -8.35}, {"member": "2 H", "note": "At mid-gap HSE06 has the charge +1 when bare, and −1 with the passivant. In HSE06's charge +3 the passivant has left the vacancy's neighbours, and bonds only to O106 and O113. The stack's own Ga87 lies within 1.2 Å of the vacant site, so that charge's energies and levels aren't those of an open vacancy. In HSE06's charge +2 the passivant has left the vacancy's neighbours, and bonds only to O106 and O113. The stack's own Ga87 lies within 1.2 Å of the vacant site, so that charge's energies and levels aren't those of an open vacancy. Bare: In HSE06's charge +3, +2, +1, 0, −2 and −3 a neighbouring Ga has moved into the vacant site and left its own, which makes another defect. So a level between such a charge and another joins two different defects. Bare: In HSE06 these atoms have left their sites in the clean stack, by up to 2.7 Å: in charge +3, +2, +1 and 0, As92 and Ga103; in charge −1, Ga104. The energies and levels of such a charge include that rearrangement. Bare: In charge +3 the atoms ended in different forms in HSE06 and r²SCAN, so part of their difference is one of structure. Bare: In HSE06's charge 0 one of the stack's own H atoms has left its bond (Ga103–H115), which makes another defect. Its energy and levels include that reaction. With the passivant: In HSE06's charge +3 and +2 a neighbouring Ga has moved into the vacant site and left its own, which makes another defect. So a level between such a charge and another joins two different defects. With the passivant: In HSE06 these atoms have left their sites in the clean stack, by up to 2.8 Å: in charge +3 and +2, As92 and Ga103; in charge +1, 0 and −1, Ga104. The energies and levels of such a charge include that rearrangement. With the passivant: In charge +2 the atoms ended in different forms in HSE06 and r²SCAN, so part of their difference is one of structure."}, {"member": "F", "note": "At mid-gap HSE06 has the charge +1 when bare, and 0 with the passivant. Bare: In HSE06's charge +3, +2, +1, 0, −2 and −3 a neighbouring Ga has moved into the vacant site and left its own, which makes another defect. So a level between such a charge and another joins two different defects. Bare: In HSE06 these atoms have left their sites in the clean stack, by up to 2.7 Å: in charge +3, +2, +1 and 0, As92 and Ga103; in charge −1, Ga104. The energies and levels of such a charge include that rearrangement. Bare: In charge +3 the atoms ended in different forms in HSE06 and r²SCAN, so part of their difference is one of structure. Bare: In HSE06's charge 0 one of the stack's own H atoms has left its bond (Ga103–H115), which makes another defect. Its energy and levels include that reaction. With the passivant: In HSE06 these atoms have left their sites in the clean stack, by up to 2.1 Å: in charge 0, F258 and Ga101; in charge −1 and −2, F258. The energies and levels of such a charge include that rearrangement."}, {"member": "H", "note": "At mid-gap HSE06 has the charge +1 when bare, and 0 with the passivant. In HSE06's charge +4 the passivant has left the vacancy's neighbours, and bonds only to O106. That charge's energies and levels are those of the open vacancy with the passivant beside it. In HSE06's charge +3 the passivant has left the vacancy's neighbours, and bonds only to O106. That charge's energies and levels are those of the open vacancy with the passivant beside it. In HSE06's charge +2 the passivant has left the vacancy's neighbours, and bonds only to O113. That charge's energies and levels are those of the open vacancy with the passivant beside it. In HSE06's charge +1 the passivant has left the vacancy's neighbours, and bonds only to O105. That charge's energies and levels are those of the open vacancy with the passivant beside it. In HSE06's charge 0 the passivant has left the vacancy's neighbours, and bonds only to O105. That charge's energies and levels are those of the open vacancy with the passivant beside it. This site's other passivants may count from the higher form, so their energies needn't compare with these. Bare: In HSE06's charge −2 and −3 a neighbouring Ga has moved into the vacant site and left its own, which makes another defect. So a level between such a charge and another joins two different defects. Bare: In HSE06 these atoms have left their sites in the clean stack, by up to 1.7 Å: in charge +3, +2, +1, 0 and −1, Ga104 and Al175. The energies and levels of such a charge include that rearrangement. Bare: In charge +2 the atoms ended in different forms in HSE06 and r²SCAN, so part of their difference is one of structure. Bare: In HSE06's charge +3, +2, +1, 0 and −1 the stack has rebonded well beyond the defect, and an atom over 5 Å away has moved by over 1 Å. Its energy and levels include that rearrangement. With the passivant: In HSE06 these atoms have left their sites in the clean stack, by up to 2.6 Å: in charge +4, +3 and +2, Ga104, O113 and Al175; in charge +1 and 0, Ga101, Ga104, O113 and Al175; in charge −2, H258 and Ga86. The energies and levels of such a charge include that rearrangement. With the passivant: In HSE06's charge +4, +3, +1 and 0 the stack has rebonded well beyond the defect, and an atom over 5 Å away has moved by over 1 Å. Its energy and levels include that rearrangement.", "r²SCAN": -0.6}, {"member": "N", "note": "At mid-gap HSE06 has the charge +1 when bare, and 0 with the passivant. Bare: In HSE06's charge +3, +2, +1, 0, −2 and −3 a neighbouring Ga has moved into the vacant site and left its own, which makes another defect. So a level between such a charge and another joins two different defects. Bare: In HSE06 these atoms have left their sites in the clean stack, by up to 2.7 Å: in charge +3, +2, +1 and 0, As92 and Ga103; in charge −1, Ga104. The energies and levels of such a charge include that rearrangement. Bare: In charge +3 the atoms ended in different forms in HSE06 and r²SCAN, so part of their difference is one of structure. Bare: In HSE06's charge 0 one of the stack's own H atoms has left its bond (Ga103–H115), which makes another defect. Its energy and levels include that reaction."}, {"member": "O", "note": "At mid-gap HSE06 has the charge +1 when bare, and +1 with the passivant. Bare: In HSE06's charge +3, +2, +1, 0, −2 and −3 a neighbouring Ga has moved into the vacant site and left its own, which makes another defect. So a level between such a charge and another joins two different defects. Bare: In HSE06 these atoms have left their sites in the clean stack, by up to 2.7 Å: in charge +3, +2, +1 and 0, As92 and Ga103; in charge −1, Ga104. The energies and levels of such a charge include that rearrangement. Bare: In charge +3 the atoms ended in different forms in HSE06 and r²SCAN, so part of their difference is one of structure. Bare: In HSE06's charge 0 one of the stack's own H atoms has left its bond (Ga103–H115), which makes another defect. Its energy and levels include that reaction."}]}, {"quantity": "the level +1/0 with the passivant, in eV over the valence edge of GaAs"}, {"quantity": "the level +1/−1 with the passivant, in eV over the valence edge of GaAs"}, {"quantity": "the level 0/−1 with the passivant, in eV over the valence edge of GaAs"}, {"quantity": "the level +3/+2 with the passivant, in eV over the valence edge of GaAs"}, {"quantity": "the level +2/+1 with the passivant, in eV over the valence edge of GaAs"}, {"quantity": "the level −1/−2 with the passivant, in eV over the valence edge of GaAs"}, {"quantity": "the level +2/0 with the passivant, in eV over the valence edge of GaAs"}, {"quantity": "the level 0/−2 with the passivant, in eV over the valence edge of GaAs"}]}